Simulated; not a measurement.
{"formula": "Mo2Ru3Ga", "space_group": "P4/mmm", "property": "plasma frequency and Fermi velocity", "method": {"name": "r²SCAN", "program": "The DFT code and BoltzTraP2 26.3.1", "known_error": "In our tests on 28 metals, its plasma frequencies missed the measured ones by 13% in the median and were mostly too high, most of all in the magnets Fe and FeSn, at 1.7 and 2.6 times the measured."}, "notes": ["BoltzTraP2 interpolated the bands from 243 irreducible k-points. The sums over the Fermi surface are at 300 K, without spin–orbit coupling. The plasma frequency is Drude's, unscreened. All electrons are taken to have one mean free path λ, which isn't calculated. Correlations that make electrons heavier are left out."], "values": {"plasma_frequency_eV": 6.55, "rms_fermi_velocity_1e5_m_per_s": 5.3, "resistivity_times_mean_free_path_1e-16_ohm_m2": 6.56, "lowest_plasma_frequency_eV": 4.62, "highest_plasma_frequency_eV": 7.32, "resistivity_times_mean_free_path_along_best_axis_1e-16_ohm_m2": 5.22, "resistivity_times_mean_free_path_along_worst_axis_1e-16_ohm_m2": 13.5}, "structure": {"cell": {"a": 2.887, "c": 10.241}, "sites": [["Mo", "2g", 0, 0, 0.1771], ["Ru", "1c", 0.5, 0.5, 0], ["Ru", "2h", 0.5, 0.5, 0.3439], ["Ga", "1b", 0, 0, 0.5]], "relaxed_in": "r²SCAN", "starting_structure": "a calculated one from the Alexandria database"}, "ground_state": {"method": "r²SCAN", "program": "dft", "energy_above_hull_meV_per_atom": 85, "magnetic_order": "none"}, "notes_on_the_results": {"notes": ["The plasma frequency is 7.32 eV in the ab plane and 4.62 along c, with a root mean square of 6.55. On their own k-mesh, these sums have 0.83 states per eV and atom at the Fermi level.", "The resistivity times λ is 5.22 × 10⁻¹⁶ Ω m² in the ab plane and 13.5 along c, with a harmonic mean of 6.56."]}, "run_times": {"this_property": ["r²SCAN single point with band energies, 3 runs (6 atoms, 512 k-points): from 13 s (bands at 98 k-points) to 39 s (bands at 320 k-points) on 4 vCPUs (Intel Xeon), summing to 71 s.", "BoltzTraP2, band interpolation and Boltzmann transport, 2 runs (6 atoms, 8 bands): 16 s (98 irreducible k-points) and 20 s (243 irreducible k-points) on 4 vCPUs (Intel Xeon).", "Together these used 7.1 vCPU-minutes."]}}